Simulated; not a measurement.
{"formula": "CsAgHg2Cl6", "space_group": "C2/c", "property": "electric field gradients and quadrupole couplings", "method": {"name": "r²SCAN+rVV10", "program": "dft", "known_error": "These runs use's own PAW data, which differ from the ground state's."}, "notes": ["The gradients are for atoms at rest. Vzz is the tensor's principal value of largest size. A coupling is the size of eQVzz/h, for the isotope's tabulated quadrupole moment Q (Stone, IAEA, INDC(NDS)-0833, 2021). A site's number counts its element's sites in the structure's order.", "Spin–orbit coupling is left out, which can move the gradients at and beside Hg. In our tests it moved some heavy elements' by next to nothing, and Bi's in Bi₂Se₃ by over half.", "We haven't compared a gradient at Hg with measurement, so the known error doesn't cover it.", "The remaining notes are on the crystal's structure and ground state.", "r²SCAN+rVV10 puts Cu's and Ag's filled d levels too high, so such a compound's gap is typically 1 to 2 eV too narrow, and can close."], "values": {"sites": {"Cs": {"Vzz_1e21_V_per_m2": 4.05, "asymmetry": 0.55, "isotope": "133Cs", "quadrupole_coupling_size_MHz": 0.336, "highest_NQR_line_MHz": 0.07}, "Ag": {"Vzz_1e21_V_per_m2": -15.0, "asymmetry": 0.16}, "Hg": {"Vzz_1e21_V_per_m2": -44.1, "asymmetry": 0.06, "Vzz_axis": "towards a neighbouring Cl", "isotope": "201Hg", "quadrupole_coupling_size_MHz": 412, "highest_NQR_line_MHz": 206}, "Cl1": {"Vzz_1e21_V_per_m2": 19.9, "asymmetry": 0.28, "isotope": "35Cl", "quadrupole_coupling_size_MHz": 39.3, "highest_NQR_line_MHz": 19.9}, "Cl2": {"Vzz_1e21_V_per_m2": 19.1, "asymmetry": 0.12, "isotope": "35Cl", "quadrupole_coupling_size_MHz": 37.8, "highest_NQR_line_MHz": 18.9}, "Cl3": {"Vzz_1e21_V_per_m2": 6.12, "asymmetry": 0.18, "isotope": "35Cl", "quadrupole_coupling_size_MHz": 12.1, "highest_NQR_line_MHz": 6.07}}}, "structure": {"cell": {"a": 14.921, "b": 11.989, "c": 7.474, "beta": 116.45}, "sites": [["Cs", "4e", 0, 0.2022, 0.25], ["Ag", "4e", 0, 0.6967, 0.25], ["Hg", "8f", 0.2463, 0.0774, 0.9379], ["Cl", "8f", 0.114, 0.4253, 0.1305], ["Cl", "8f", 0.1166, 0.036, 0.0271], ["Cl", "8f", 0.1565, 0.2732, 0.726]], "relaxed_in": "r²SCAN+rVV10", "starting_structure": "a calculated one from the Alexandria database"}, "ground_state": {"method": "r²SCAN+rVV10", "program": "dft", "energy_above_hull_meV_per_atom": 38, "magnetic_order": "none"}, "notes_on_the_results": {"notes": ["Among the atoms of Hg, Vzz lies along 2 different directions."]}, "run_times": {"this_property": ["r²SCAN+rVV10 single point with electric field gradients (20 atoms, 75 k-points): 49 s on 4 vCPUs (Intel Xeon)."]}}